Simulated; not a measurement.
{"formula": "Ba2Mg17", "space_group": "R-3m", "property": "relaxed structure and formation energy", "method": {"name": "r²SCAN", "program": "dft", "known_error": "On alloys and other crystals with few anions or none in our tests, it missed measured formation enthalpies by 0.05 eV per atom and volumes by 1.5% on average. Its competing phases and elements may have used one too. Put on one zero, their energies agreed within 0.13 meV per atom in nine of ten, but about one magnetic run in fifty ended in another state."}, "notes": ["A learned potential took the relaxation's first steps, and DFT finished it. No distortion of lower symmetry was looked for, except any that an order of spins or orbitals brings, so the crystal may be unstable against one.", "The hull is built from a list of measured and predicted phases of these elements, in the same method. Most of those were relaxed by a learned potential and then loosely by DFT, which in a few left the potential's cell as it was.", "The states at the Fermi level are averaged over about 0.1 eV.", "A label such as Mg1 counts that element's sites, in the structure's order.", "The formation energy is relative to bcc Ba and hcp Mg."], "values": {"formation_energy_eV_per_atom": -0.069, "energy_above_hull_meV_per_atom": 0, "cohesive_energy_eV_per_atom": 1.81, "band_gap_eV": 0.0, "states_at_fermi_level_per_eV_per_atom": 0.51, "unenhanced_sommerfeld_coefficient_mJ_per_K2_per_mol_of_atoms": 1.19, "density_g_per_cm3": 2.26, "volume_Å3_per_atom": 26.62, "magnetic_order": "none", "dimensions_of_bonding": 3, "is_polar": false, "nearest_neighbours_Å": {"Mg–Mg": 3.03, "Ba–Mg": 3.74}, "neighbours": {"Ba": "19 Mg at 3.74 to 4.10 Å", "Mg1": "13 Mg at 3.03 to 3.45 Å and 1 Ba at 3.74 Å", "Mg2": "10 Mg (4 at 3.04, 4 at 3.07 and 2 at 3.25 Å) and 2 Ba at 4.07 Å [icosahedron]", "Mg3": "10 Mg at 3.04 to 3.45 Å and 2 Ba at 3.78 Å [distorted icosahedron]", "Mg4": "9 Mg at 3.07 to 3.31 Å and 3 Ba (1 at 3.84, 1 at 3.93 and 1 at 4.10 Å) [distorted icosahedron]"}, "lowest_mixture_of_other_formulas": [{"formula": "BaMg11", "space_group": "I4_1/amd", "share_of_atoms": 0.823, "formation_energy_eV_per_atom": -0.057, "structure_is_from": "Alexandria"}, {"formula": "Ba6Mg23", "space_group": "Fm-3m", "share_of_atoms": 0.177, "formation_energy_eV_per_atom": -0.084, "structure_is_from": "the Materials Project"}], "energy_above_that_mixture_meV_per_atom": -7}, "structure": {"cell": {"a": 10.623, "c": 15.527}, "sites": [["Ba", "6c", 0, 0, 0.3388], ["Mg", "6c", 0, 0, 0.0976], ["Mg", "9d", 0.5, 0, 0.5], ["Mg", "18f", 0.2916, 0, 0], ["Mg", "18h", 0.1661, 0.8339, 0.1798]], "relaxed_in": "r²SCAN", "before_relaxation": {"source": "a calculated one from the Materials Project", "space_group": "R-3m", "cell": {"a": 10.614, "c": 15.474}, "sites": [["Ba", "6c", 0, 0, 0.3383], ["Mg", "6c", 0, 0, 0.0972], ["Mg", "9d", 0.5, 0, 0.5], ["Mg", "18f", 0.2926, 0, 0], ["Mg", "18h", 0.1665, 0.8335, 0.1798]]}}, "notes_on_the_results": {"notes": ["Another structure of this formula, one built by analogy in space group P6_3/mmc, lies 1 meV per atom above the crystal, which counts as a tie, and has nearly the same volume.", "The relaxed crystal is itself among the listed phases, one from the Materials Project, and the Materials Project or the COD lists a sample in its space group.", "No moments survive from a start with parallel spins."]}, "run_times": {"relaxation_and_ground_state": ["r²SCAN single point, 2 runs (19 atoms): 14 s (80 k-points, light settings) and 29 s (3×3×3 k-mesh, spin-polarised) on 4 vCPUs (AMD EPYC).", "r²SCAN single point, 2 runs (19 atoms): 11 s (6×6×6 k-mesh) and 11 s (80 k-points, spin-polarised, light settings) on 16 vCPUs (AMD EPYC).", "r²SCAN relaxation (19 atoms, 108 k-points, 4 steps): 14 s on 16 vCPUs (AMD EPYC).", "r²SCAN single point with band energies (19 atoms, 108 k-points, bands at 69 k-points): 15 s on 16 vCPUs (AMD EPYC).", "Together these used 16 vCPU-minutes."]}}